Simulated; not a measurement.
{"material": "amorphous SiO₂/largely crystalline HfO₂ with an oxide layer of 50% Gd and 50% Yb", "family": "dipole layers between amorphous silica and largely crystalline hafnia", "design": {"dopant": "Gd", "codopant": "Yb", "share": 50}, "added_cations_1e14_per_cm2": {"Gd": 3.63, "Yb": 3.63}, "method": "Learned potentials made this structure. NEP89 quenched the two films, and PET-MAD relaxed them, and then, with every mass set to 25 u, melted the middle of the stack at 5000 K, held it at 3200 K for 4.5 ps, cooled it to 1400 K in 9 ps and then to 100 K, and relaxed it. r²SCAN in VASP at 420 eV (PAW, Γ point, dipole correction) then relaxed it for up to 12 steps, towards 0.12 eV/Å. Atoms tagged 0 stayed where the potentials put them, and those tagged 2 moved as one body. A threshold shift is the vacuum step of a blank, which is the same stack with a layer of HfO₂, less this stack's. The learned potential is poor for open 4f shells, so it melted Y in place of Gd, and only the DFT relaxation tells the two apart. There Gd is trivalent, with its 4f electrons held in the core, so their levels are left out of the gap. The learned potential is poor for open 4f shells, so it melted Lu in place of Yb, and only the DFT relaxation tells the two apart. There Yb is trivalent, with its 4f electrons held in the core, so their levels are left out of the gap. Our DFT code has no PAW file of Eu, Gd or Yb with 4f in the core, so VASP calculated these cells. The undoped ones are our DFT code's.", "check_against_measurements": "This method missed its check: for six elements, differences between mean shifts were 0.32 V off, where 0.25 was allowed and predicting no change gives 0.44. That supports a large change's direction, and not its size. The other quantities are unchecked. Measured with Gd alone, in other stacks: about −0.35 V from a cap of unknown dose, though +0.11 V without the gate's silicon overlayer (Caraveo-Frescas et al., Applied Physics Letters, 2012). No measured shift was compared for Yb.", "limits": "There is no silicon channel, gate metal or fixed charge, and the layer was put at the interface by hand. The potentials have no explicit long-range electrostatics. PET-MAD's energies favour large dipoles more than r²SCAN's do, so it probably exaggerates differences between layers. The slab's free faces can set its gap. The melt's height is fixed by an assumed volume for each oxide, which the added thickness mostly repeats.", "note": "This is one small glass. Its step scatters from glass to glass by 0.6 to 1.2 V, depending on the layer, so only the mean of many is a prediction. A state's shares are of its weight inside VASP's PAW spheres, and another division would give other shares.", "zero_of_the_shifts": "The blank only adds HfO₂ to HfO₂, which should shift nothing, yet its vacuum step lies 0.26 ± 0.05 V from that of the stack with no layer, for an unknown cause. So the zero of these shifts is unsure by about that much, and those from the blank were mostly more negative than the measured ones.", "threshold_shift_of_all_cells_V": {"mean": -0.424, "standard_error": 0.083, "cells": 128, "mean_from_the_stack_with_no_layer": -0.159}, "r2SCAN": {"vacuum_step_hafnia_less_silica_eV": -2.535, "slab_gap_eV": 3.18, "highest_filled_state_shares": {"O": 0.92, "Si": 0.02, "Hf": 0.0, "Yb": 0.03, "Gd": 0.03}, "lowest_empty_state_shares": {"O": 0.15, "Si": 0.0, "Hf": 0.84, "Yb": 0.0, "Gd": 0.0}, "threshold_shift_V": 1.197, "largest_force_left_eV_per_angstrom": 0.523, "dopants": {"Gd": {"effective_coordination_number": 5.55, "oxygen_bond_angstrom": 2.327, "share_of_its_oxygens_on_Si": 0.85, "share_of_its_oxygens_on_Hf": 0.15}, "Yb": {"effective_coordination_number": 5.61, "oxygen_bond_angstrom": 2.225, "share_of_its_oxygens_on_Si": 0.7, "share_of_its_oxygens_on_Hf": 0.3}}, "Si_O_Si_bridges": 36, "oxygens_on_one_Si": 24, "O_O_bonds": 0}, "structure_from_the_learned_potentials": {"cell_angstrom": [10.5, 10.5, 29.0], "elements": "O Si O O O O Si O O O Si O O O Si O O Si O Si O Si O O O Si O Si Si O Si Si O O O O Si O O O O O Si O O O O O Si Si Si Si O O O O O O O O Si O O Si Si Si O O Si O Si O Hf O O O Hf Hf Hf O O O Hf Hf O O O Hf Hf O O Hf O O O O Hf O O Hf Hf Hf O O O O O O Hf O Hf O O O O O Hf O Hf Hf O Hf O Hf O O O O O O Hf O Hf O O O O O Hf Hf O O O O Yb Gd O Gd O O Yb O O O Gd O O O O Yb O Yb O Gd", "tags": "10101111011001011011101010001011110111000010000100101010010000010110110022222221112212211212111112211222112221112121212121212121221122121211121111111111111111111111", "positions_angstrom": [[6.868, 9.946, 13.096], [9.276, 6.598, 8.726], [4.053, 10.262, 13.282], [2.996, 5.014, 5.009], [9.319, 1.871, 9.957], [1.606, 9.635, 14.243], [2.493, 5.213, 11.335], [2.158, 9.617, 11.679], [1.563, 6.036, 6.74], [8.937, 6.412, 10.279], [2.758, 9.271, 13.127], [9.256, 2.443, 7.294], [2.486, 1.594, 8.733], [9.769, 9.136, 13.68], [8.118, 1.306, 7.182], [8.508, 9.991, 10.646], [3.537, 6.39, 10.993], [5.619, 5.34, 8.28], [6.222, 10.272, 15.923], [2.649, 2.315, 10.204], [1.032, 5.911, 11.226], [3.418, 9.474, 7.263], [3.827, 9.317, 16.163], [8.483, 7.932, 8.208], [1.587, 0.449, 18.164], [4.455, 5.193, 5.712], [5.246, 6.572, 5.35], [1.819, 4.564, 6.076], [7.305, 0.984, 12.859], [4.248, 5.209, 7.37], [5.835, 1.263, 15.454], [10.452, 2.984, 10.05], [2.724, 4.688, 12.865], [9.822, 4.101, 11.024], [0.328, 7.123, 8.672], [0.868, 7.193, 14.908], [0.322, 8.673, 14.841], [3.699, 1.599, 11.181], [0.644, 3.569, 8.581], [4.739, 2.2, 7.426], [10.146, 8.079, 6.298], [4.772, 8.794, 6.687], [9.924, 5.687, 11.431], [6.522, 4.073, 7.761], [7.016, 1.912, 6.148], [3.622, 9.763, 8.866], [6.17, 6.789, 7.808], [6.926, 1.424, 11.286], [5.922, 2.996, 6.67], [5.887, 7.631, 6.434], [7.993, 0.925, 10.109], [8.675, 8.676, 6.782], [3.372, 7.835, 13.449], [8.685, 10.321, 6.831], [1.119, 2.136, 10.863], [0.257, 4.085, 5.973], [2.465, 3.141, 6.598], [2.798, 3.95, 10.307], [2.119, 8.528, 7.116], [7.323, 1.287, 8.597], [10.026, 3.853, 7.427], [3.101, 0.407, 6.53], [5.366, 3.873, 5.41], [5.155, 6.462, 11.132], [0.922, 7.451, 7.179], [6.102, 6.097, 14.06], [5.653, 5.679, 12.522], [9.201, 5.213, 7.827], [2.279, 3.962, 16.75], [5.623, 5.466, 9.889], [3.167, 1.871, 7.278], [7.318, 8.254, 5.944], [9.675, 2.414, 22.461], [8.32, 9.418, 23.922], [3.069, 5.914, 23.932], [8.32, 5.914, 23.923], [9.688, 5.913, 22.455], [7.018, 4.162, 23.561], [9.688, 9.415, 22.453], [1.622, 6.016, 20.055], [4.327, 0.787, 18.317], [6.918, 9.685, 19.448], [1.773, 7.664, 23.562], [7.025, 7.665, 23.553], [1.372, 7.734, 18.279], [8.261, 0.678, 21.972], [5.87, 2.416, 23.99], [0.383, 2.134, 18.604], [7.949, 7.794, 19.706], [3.012, 4.157, 21.981], [4.219, 2.585, 20.286], [1.765, 0.666, 23.569], [3.098, 4.07, 15.386], [8.738, 4.467, 17.841], [5.839, 4.475, 17.661], [9.35, 7.649, 18.299], [7.337, 4.052, 16.475], [0.617, 2.414, 23.991], [5.54, 4.162, 22.177], [5.118, 2.579, 18.509], [2.473, 4.15, 20.007], [4.435, 5.915, 22.459], [0.292, 4.162, 22.178], [5.88, 5.92, 23.981], [9.432, 0.694, 18.338], [9.391, 2.481, 20.274], [3.024, 7.666, 21.977], [5.539, 0.668, 22.177], [4.423, 2.416, 22.468], [1.706, 2.174, 20.112], [2.894, 0.479, 19.868], [4.128, 5.763, 20.298], [5.881, 9.413, 23.983], [4.261, 1.652, 15.511], [5.55, 7.666, 22.165], [8.84, 1.37, 13.136], [7.018, 0.667, 23.56], [6.928, 2.456, 19.422], [4.435, 9.416, 22.461], [0.158, 9.342, 18.412], [3.061, 2.417, 23.95], [2.726, 7.749, 19.87], [8.262, 4.155, 21.973], [8.24, 4.255, 19.864], [0.628, 5.918, 23.986], [4.131, 9.393, 20.322], [3.069, 9.417, 23.933], [6.596, 7.548, 18.149], [0.291, 0.669, 22.178], [3.01, 0.678, 21.982], [5.342, 6.126, 18.708], [1.559, 9.44, 20.087], [1.767, 4.162, 23.568], [8.312, 2.416, 23.941], [9.437, 5.873, 20.239], [0.302, 7.665, 22.168], [4.854, 6.46, 15.044], [8.275, 7.667, 21.968], [8.117, 0.686, 19.865], [0.269, 6.051, 18.465], [9.354, 9.416, 20.258], [0.627, 9.412, 23.984], [4.013, 7.557, 18.349], [1.346, 2.623, 16.846], [2.684, 6.134, 14.612], [8.142, 8.291, 12.253], [7.011, 4.943, 14.81], [2.392, 0.425, 15.971], [6.903, 7.488, 13.942], [1.725, 1.635, 13.96], [5.234, 9.314, 17.782], [0.228, 9.442, 16.311], [1.475, 5.36, 16.913], [3.338, 3.837, 18.111], [0.27, 0.585, 12.697], [9.29, 6.354, 12.701], [0.639, 4.087, 19.008], [6.904, 5.821, 19.988], [5.593, 8.02, 11.137], [5.262, 8.854, 14.456], [6.567, 2.232, 16.605], [4.171, 9.916, 10.787], [6.312, 1.803, 13.968], [3.491, 2.588, 13.528]]}, "structure_after_r2SCAN": {"cell_angstrom": [10.5, 10.5, 29.0], "elements": "O Si O O O O Si O O O Si O O O Si O O Si O Si O Si O O O Si O Si Si O Si Si O O O O Si O O O O O Si O O O O O Si Si Si Si O O O O O O O O Si O O Si Si Si O O Si O Si O Hf O O O Hf Hf Hf O O O Hf Hf O O O Hf Hf O O Hf O O O O Hf O O Hf Hf Hf O O O O O O Hf O Hf O O O O O Hf O Hf Hf O Hf O Hf O O O O O O Hf O Hf O O O O O Hf Hf O O O O Yb Gd O Gd O O Yb O O O Gd O O O O Yb O Yb O Gd", "tags": "10101111011001011011101010001011110111000010000100101010010000010110110022222221112212211212111112211222112221112121212121212121221122121211121111111111111111111111", "positions_angstrom": [[6.755, 9.813, 12.891], [9.276, 6.598, 8.726], [3.972, 10.119, 13.115], [2.996, 5.014, 5.009], [9.464, 1.608, 9.974], [1.488, 9.447, 13.93], [2.418, 5.172, 11.169], [2.185, 9.534, 11.414], [1.563, 6.036, 6.74], [8.891, 6.389, 10.264], [2.694, 9.109, 12.87], [9.256, 2.443, 7.294], [2.486, 1.594, 8.733], [9.683, 8.945, 13.317], [8.118, 1.306, 7.182], [8.388, 9.845, 10.505], [3.408, 6.395, 10.812], [5.619, 5.34, 8.28], [6.136, 10.0, 15.676], [2.681, 2.346, 10.148], [0.898, 5.72, 11.096], [3.418, 9.474, 7.263], [3.711, 9.097, 15.847], [8.483, 7.932, 8.208], [1.418, 0.226, 17.768], [4.455, 5.193, 5.712], [5.246, 6.572, 5.35], [1.819, 4.564, 6.076], [7.297, 0.828, 12.745], [4.248, 5.209, 7.37], [5.801, 1.011, 15.268], [10.435, 2.894, 9.988], [2.668, 4.618, 12.676], [9.615, 3.958, 10.868], [0.328, 7.123, 8.672], [0.744, 7.009, 14.599], [0.194, 8.483, 14.499], [3.758, 1.62, 11.089], [0.644, 3.569, 8.581], [4.739, 2.2, 7.426], [10.146, 8.079, 6.298], [4.772, 8.794, 6.687], [9.8, 5.505, 11.378], [6.522, 4.073, 7.761], [7.016, 1.912, 6.148], [3.622, 9.763, 8.866], [6.17, 6.789, 7.808], [6.953, 1.378, 11.21], [5.922, 2.996, 6.67], [5.887, 7.631, 6.434], [8.001, 0.83, 10.048], [8.675, 8.676, 6.782], [3.289, 7.672, 13.228], [8.685, 10.321, 6.831], [1.17, 2.218, 10.852], [0.257, 4.085, 5.973], [2.465, 3.141, 6.598], [2.859, 3.963, 10.135], [2.119, 8.528, 7.116], [7.323, 1.287, 8.597], [10.026, 3.853, 7.427], [3.101, 0.407, 6.53], [5.366, 3.873, 5.41], [5.016, 6.4, 11.065], [0.922, 7.451, 7.179], [5.984, 5.93, 13.925], [5.419, 5.54, 12.429], [9.201, 5.213, 7.827], [2.218, 3.763, 16.385], [5.594, 5.424, 9.876], [3.167, 1.871, 7.278], [7.318, 8.254, 5.944], [9.563, 2.17, 21.962], [8.208, 9.174, 23.422], [2.958, 5.67, 23.432], [8.208, 5.67, 23.424], [9.576, 5.669, 21.955], [6.907, 3.918, 23.061], [9.576, 9.172, 21.953], [1.514, 5.782, 19.607], [4.176, 0.56, 17.921], [6.821, 9.454, 19.015], [1.661, 7.42, 23.062], [6.913, 7.421, 23.053], [1.22, 7.508, 17.847], [8.15, 0.434, 21.472], [5.758, 2.172, 23.49], [0.254, 1.925, 18.175], [7.818, 7.559, 19.244], [2.9, 3.913, 21.481], [4.112, 2.344, 19.836], [1.653, 0.422, 23.069], [3.096, 3.916, 15.076], [8.708, 4.168, 17.432], [5.87, 4.174, 17.251], [9.218, 7.396, 17.873], [7.354, 3.674, 16.077], [0.506, 2.17, 23.491], [5.429, 3.918, 21.677], [5.012, 2.336, 18.06], [2.374, 3.922, 19.545], [4.324, 5.671, 21.959], [0.18, 3.918, 21.679], [5.768, 5.676, 23.482], [9.298, 0.488, 17.886], [9.292, 2.253, 19.812], [2.912, 7.423, 21.478], [5.428, 0.424, 21.677], [4.312, 2.172, 21.968], [1.602, 1.955, 19.654], [2.748, 0.253, 19.407], [4.043, 5.512, 19.822], [5.769, 9.169, 23.483], [4.268, 1.533, 15.385], [5.439, 7.422, 21.665], [8.828, 1.164, 13.08], [6.906, 0.423, 23.06], [6.794, 2.229, 19.089], [4.323, 9.172, 21.961], [0.018, 9.113, 17.992], [2.949, 2.173, 23.45], [2.596, 7.497, 19.388], [8.15, 3.912, 21.473], [8.063, 4.016, 19.412], [0.516, 5.674, 23.486], [4.023, 9.137, 19.807], [2.957, 9.174, 23.433], [6.447, 7.322, 17.738], [0.18, 0.425, 21.678], [2.899, 0.434, 21.482], [5.224, 5.853, 18.194], [1.456, 9.193, 19.651], [1.655, 3.918, 23.068], [8.2, 2.172, 23.441], [9.324, 5.596, 19.787], [0.19, 7.421, 21.669], [4.766, 6.322, 14.939], [8.163, 7.423, 21.468], [7.99, 0.479, 19.385], [0.148, 5.81, 18.04], [9.237, 9.188, 19.796], [0.516, 9.168, 23.484], [3.868, 7.254, 17.88], [1.298, 2.423, 16.465], [2.583, 6.001, 14.416], [8.044, 8.084, 12.033], [6.849, 4.717, 14.57], [2.331, 0.261, 15.621], [6.803, 7.3, 13.76], [1.742, 1.477, 13.683], [5.079, 9.059, 17.484], [0.038, 9.247, 15.951], [1.407, 5.161, 16.508], [3.302, 3.653, 17.706], [0.252, 0.452, 12.391], [9.13, 6.054, 12.679], [0.58, 3.862, 18.55], [6.782, 5.589, 19.504], [5.539, 7.931, 11.114], [5.179, 8.662, 14.193], [6.593, 1.877, 16.448], [4.287, 9.938, 10.734], [6.311, 1.652, 13.842], [3.53, 2.5, 13.302]]}, "run_times": ["melt and quench of 2 cells with the learned potential PET-MAD, 64 runs (164 atoms): 2,868 to 4,470 s each on 4 vCPUs (AMD EPYC, Intel Xeon).", "r²SCAN relaxation in VASP, 128 runs (164 atoms): 917 to 5,126 s each on 16 vCPUs (AMD EPYC, Intel Xeon).", "HSE06 single point in VASP, 4 runs (164 atoms): 1,371 to 2,022 s each on 16 vCPUs (AMD EPYC, Intel Xeon)."]}